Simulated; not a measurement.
{"material": "rutile TiO₂ with 1 Be for Ti and 1 interstitial Be in 16 formula units, in the lowest arrangement found, stress-free", "wanted": "its energy against competing phases", "series": ["rutile TiO₂ with 1 Be for Ti in 16 formula units, made neutral, in the lowest arrangement found, stress-free: what makes it neutral changes", "rutile TiO₂ with 1 M for Ti and 1 interstitial M in 16 formula units, in the lowest arrangement found, stress-free: M changes", "rutile TiO₂ with n times 1 Be for Ti and 1 interstitial Be, in the lowest arrangement found, stress-free: the share changes"], "method": "Plane-wave PAW DFT in VASP 6.6.1 (a patched build, r10), at 0 K and without spin, in a neutral periodic cell, Ti₁₅Be₂O₃₂. It has a cutoff of 600 eV, mostly the GW potentials, a correction for Pulay stress, and 8 k-points, moved a quarter of a step off Γ. The learned potential PET-MAD relaxed all 5 distinct arrangements of the added and missing atoms. It then searched for distortions from 184 shaken starts, and PBEsol relaxed its lowest minimum. The arrangements had two searches, of which the second and longer favoured symmetric ones, and replaced the first only if PBEsol put it 3 meV per formula unit lower. Each functional relaxed the atoms and the lattice itself, and went on downhill wherever a vibration at Γ was unstable, alone or with a strain, whose stiffness was taken from the learned potential. So only distortions with this cell's period were tried. Each other phase has its own search and relaxations, in a cell and on a k-mesh of its own. HSE06's energies are for the r²SCAN+rVV10 structures, as PBEsol's on a fine k-mesh plus the hybrid's change from it on a coarse one.", "definitions": "A formula unit is that of the undoped host, TiO₂, with its share of any added or missing atoms. Energies have no zero-point or thermal part, and no surfaces. A cell's framework is the bonds of the cations on Ti's sites, up to 1.3 times each one's mean length. The cell counts as its phase while it keeps most of the ideal framework's bonds, gains few others, and keeps roughly its shape, so it may be tilted, distorted, or rebuilt around a dopant. Coordinations are Hoppe's effective ones.", "known_errors": ["Against measurements, where the first method is judged by marks that were set beforehand.", "The enthalpy from undoped rutile to anatase, brookite and α-PbO₂-type TiO₂, in r²SCAN+rVV10, PBEsol, the LDA and HSE06: 3 changes are off by 169%, 287%, 240% and 305% of their mean size (mark 50%); the sign is right in 0, 0, 0 and 0 of 3 (mark 100%). That misses.", "Every method here puts undoped anatase, brookite and α-PbO₂-type TiO₂ below rutile, though all three are measured to lie above it.", "In four cases, finer k-meshes moved these energies by up to 1.5 meV per formula unit (6% of that difference), and HSE06's by up to 4 meV (1% of that one).", "A doped cell is one arrangement, and not an average over them. So the arrangement, and the cell's shape, can decide the sign of a change, and of a trend with the share.", "The learned potential slightly favours polar forms. Of the first 135 cells that were searched again from another seed, two ended lower, by 1 and 4 meV per formula unit. "], "doubts": ["Some of these results are doubtful; see the notes after them."], "the anatase phase's energy over the rutile one's, in meV per formula unit": {"r²SCAN+rVV10": 84.4, "PBEsol": 22.1, "LDA": 52.9, "HSE06": 3.5, "methods_agree_on_the_sign": "yes"}, "changes": {"from": "rutile TiO₂, stress-free", "the anatase phase's energy over the rutile one's, in meV per formula unit": {"r²SCAN+rVV10": 88.7, "PBEsol": 84.9, "LDA": 87.5, "HSE06": 94.8, "methods_agree_on_the_sign": "yes"}}, "each_phase_in_r²SCAN+rVV10": {"rutile": {"space_group": "C2/m", "a_b_c_A": [4.657, 4.559, 2.932], "volume_per_formula_unit_A3": 31.13, "mean_bond_A_and_coordination": {"Ti": [1.947, 5.8], "Be": [1.638, 3.8]}, "framework's_bonds": {"ideal": 96, "lost": 3, "new": 1}, "largest_shift_from_an_ideal_site_A": 0.85, "HSE06_gap_eV": 3.49}, "anatase": {"space_group": "P1", "a_b_c_A": [3.772, 3.779, 9.526], "volume_per_formula_unit_A3": 33.94, "mean_bond_A_and_coordination": {"Ti": [1.935, 5.7], "Be": [1.651, 3.9]}, "framework's_bonds": {"ideal": 96, "lost": 3, "new": 0}, "largest_shift_from_an_ideal_site_A": 0.81, "HSE06_gap_eV": 3.81}}, "notes_on_the_results": {"doubts": ["The rutile cell is partly rebuilt, since its framework has 1 bond that the ideal phase lacks."]}, "run_times": ["a search with the learned potential PET-MAD, 2 runs (49 atoms): 245 to 357 s each on 16 vCPUs (AMD EPYC, Intel Xeon).", "a search with the learned potential PET-MAD, 2 runs (49 atoms): 286 to 472 s each on 32 vCPUs (AMD EPYC).", "PBEsol relaxation in VASP, 10 runs (49 atoms): 216 to 624 s each on 32 vCPUs (AMD EPYC, Intel Xeon).", "PBEsol forces on displaced atoms in VASP, 20 runs (49 atoms): 1,087 to 3,808 s each on 32 vCPUs (AMD EPYC, Intel Xeon).", "r²SCAN+rVV10 relaxation in VASP, 2 runs (49 atoms): 1,448 to 1,598 s each on 32 vCPUs (AMD EPYC).", "PBEsol permittivity and Born charges by perturbation theory in VASP, 3 runs (49 atoms): 1,670 to 4,407 s each on 32 vCPUs (AMD EPYC, Intel Xeon).", "r²SCAN+rVV10 forces on displaced atoms in VASP, 15 runs (49 atoms): 748 to 2,429 s each on 32 vCPUs (AMD EPYC, Intel Xeon).", "r²SCAN+rVV10 relaxation under constant forces in VASP, 2 runs (49 atoms): 1,186 to 2,549 s each on 32 vCPUs (AMD EPYC).", "r²SCAN+rVV10 levels on a fine mesh in VASP (49 atoms): 1,234 s on 32 vCPUs (AMD EPYC).", "PBEsol relaxation under constant forces in VASP, 2 runs (49 atoms): 635 to 1,256 s each on 32 vCPUs (AMD EPYC).", "PBEsol levels on a fine mesh in VASP, 3 runs (49 atoms): 753 to 1,043 s each on 32 vCPUs (AMD EPYC).", "LDA relaxation in VASP, 2 runs (49 atoms): 405 to 517 s each on 32 vCPUs (AMD EPYC, Intel Xeon).", "LDA forces on displaced atoms in VASP, 8 runs (49 atoms): 193 to 1,257 s each on 32 vCPUs (AMD EPYC, Intel Xeon).", "LDA permittivity and Born charges by perturbation theory in VASP (49 atoms): 3,700 s on 32 vCPUs (AMD EPYC).", "LDA relaxation under constant forces in VASP (49 atoms): 835 s on 32 vCPUs (AMD EPYC).", "LDA levels on a fine mesh in VASP (49 atoms): 821 s on 32 vCPUs (AMD EPYC).", "HSE06 single point in VASP, 2 runs (49 atoms): 1,087 to 2,036 s each on 32 vCPUs (AMD EPYC, Intel Xeon).", "dielectric-dependent hybrid single point in VASP (49 atoms): 2,721 s on 32 vCPUs (AMD EPYC)."]}